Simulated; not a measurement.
{"formula": "Ta2N", "space_group": "P-31m", "property": "dilute substitutional solute", "of": {"solute": "Al"}, "method": {"name": "r²SCAN supercell, relaxed in a fixed cell and corrected for its strain", "program": "dft", "known_error": "In pure non-magnetic metals, plain r²SCAN missed 22 measured heats of solution by 0.13 eV on average and up to 0.5, 32 changes of volume by 0.6 Å³ and up to 3.8, with transition metals' the worst, and 18 bindings with a vacancy by 0.07 eV and up to 0.2, and all three heats at saturation were 0.3 to 0.7 eV too high; no compound was checked."}, "notes": ["One atom of Al took the place of one of Ta or N in a supercell of 72 atoms that repeats every 9.9 Å, and the atoms were relaxed in the fixed cell. Each of three unlike sites was calculated.", "No site between the atoms was calculated. Each relaxation kept its starting symmetry, so a lower form with less would have been missed. Zero-point motion and the entropy of vibrations are left out.", "An element's sites are numbered in the order in which the structure lists them.", "The values leave out spin–orbit coupling."], "values": {"replaces": "Ta", "heat_of_solution_from_its_element_eV": 1.01, "chemical_potential_of_the_replaced_atom_for_that_heat_from_its_element_eV": -0.39, "heat_of_solution_at_saturation_eV": 1.74, "change_of_volume_Å3_per_solute_atom": -2.0}, "structure": {"cell": {"a": 5.292, "c": 4.928}, "sites": [["Ta", "6k", 0.3333, 0, 0.2466], ["N", "1a", 0, 0, 0], ["N", "2d", "1/3", "2/3", 0.5]], "relaxed_in": "r²SCAN", "starting_structure": "a calculated one from the Materials Project"}, "ground_state": {"method": "r²SCAN", "program": "dft", "energy_above_hull_meV_per_atom": 0, "magnetic_order": "none"}, "notes_on_the_results": {"notes": ["Its heat of solution on Ta is 1.01 eV, counted from fcc Al (space group Fm-3m). That is for the growth of the host that favours the solute most, with a chemical potential, counted from the element at 0 K, of −0.39 eV for Ta, in equilibrium with solid TaN from the Materials Project. It would be 4.22 eV on N2 and 5.16 eV on N1, in the growth that favours each. At saturation the heat on Ta is 1.74 eV, with chemical potentials, counted from the elements at 0 K, of −0.53 eV for Al and −0.19 eV for Ta, in equilibrium with solid AlN from the Materials Project and solid Ta₂Al from the Materials Project. The higher that is, the less dissolves.", "Relaxing moves the nearest atoms: 3 N by 0.03 Å outwards on average. By the cell's stress and the host's bulk modulus, each atom of Al would shrink the crystal by 2.0 Å³, or 15% of a mean atom's volume. No moment was put on the solute."]}, "run_times": {"this_property": ["Choice of a supercell: 2 s on 16 vCPUs (Intel Xeon).", "r²SCAN single point, 3 runs (9 atoms, 1,200 k-points): 18 to 19 s each on 4 vCPUs (AMD EPYC), summing to 55 s.", "r²SCAN single point, 6 runs (72 atoms): from 39 s (3×3×3 k-mesh, spin-polarised) to 4.0 min (150 k-points) on 16 vCPUs (AMD EPYC), summing to 10 min.", "r²SCAN relaxation in a fixed cell, 6 runs (72 atoms, 3×3×3 k-mesh): from 21 s (4 steps) to 78 s (7 steps) on 16 vCPUs (AMD EPYC), summing to 5.4 min.", "Together these used 4.3 vCPU-hours.", "Its runs, timed or not, include those on the perfect crystal, but not any shared ones behind its elements' energies and its competing phases."]}}